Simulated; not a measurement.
{"series": "N between the atoms in 4H-SiC, at each charge, as a scatterer of heat", "what_changes": "the charge", "about": "These values are gathered from the members' own records, and the series may have further members that aren't given here. A pair of members is compared in the methods that have both. The methods disagree on it if two put it in opposite orders, each by more than any stated margin, and it's otherwise too close to tell if one is within that margin. Signs are counted likewise. A percentage is null where the mean size is within the margin. Agreement between methods doesn't show that they're right.", "quantities": [{"quantity": "the thermal resistivity that 1e20 defects per cm³ add at 300 K, in m K/kW", "methods_and_checks": ["Each value is from VASP's force constants in that method, our T-matrix for one defect, and phono3py's Boltzmann equation, with our own sum over the three lowest branches. HSE06 and PBEsol take part of their force constants from r²SCAN, so the three aren't independent. Scattering by free carriers is left out, and for dopants that give them the measured added resistivity is typically four times r²SCAN's. For other impurities r²SCAN's is typically off by a factor of 1.6, either way. Both missed our pass mark of 1.5. Defects nearly always lower the conductivity, so the tally of signs says little here."], "members": [{"member": "a charge of 0", "r²SCAN": 2.08, "HSE06": 2.18, "PBEsol": 2.89}, {"member": "a charge of −1", "r²SCAN": 3.19, "HSE06": 3.69, "PBEsol": 4.12}], "agreement": {"all methods": {"on_each_member's_sign": {"agree": 2, "disagree": 0}, "on_each_pair's_order": {"agree": 1, "disagree": 0}}, "HSE06 against r²SCAN": {"on_each_member's_sign": {"agree": 2, "disagree": 0}, "on_each_pair's_order": {"agree": 1, "disagree": 0}, "mean_difference": 0.3, "mean_absolute_difference_as_percent_of_the_mean_size": 11.4, "mean_absolute_difference_in_changes_between_members_as_percent_of_their_mean_size": 36.0}, "PBEsol against r²SCAN": {"on_each_member's_sign": {"agree": 2, "disagree": 0}, "on_each_pair's_order": {"agree": 1, "disagree": 0}, "mean_difference": 0.87, "mean_absolute_difference_as_percent_of_the_mean_size": 33.0, "mean_absolute_difference_in_changes_between_members_as_percent_of_their_mean_size": 10.8}}}, {"quantity": "the fall in the conductivity, as a mean over directions, at 300 K with 1e20 defects per cm³, in per cent", "methods_and_checks": ["Each value is from VASP's force constants in that method, our T-matrix for one defect, and phono3py's Boltzmann equation, with our own sum over the three lowest branches. HSE06 and PBEsol take part of their force constants from r²SCAN, so the three aren't independent. Scattering by free carriers is left out, and for dopants that give them the measured added resistivity is typically four times r²SCAN's. For other impurities r²SCAN's is typically off by a factor of 1.6, either way. Both missed our pass mark of 1.5. Defects nearly always lower the conductivity, so the tally of signs says little here."], "members": [{"member": "a charge of 0", "r²SCAN": 46.1, "HSE06": 49.7, "PBEsol": 54.5}, {"member": "a charge of −1", "r²SCAN": 56.8, "HSE06": 62.6, "PBEsol": 63.1}], "agreement": {"margin": 1.0, "all methods": {"on_each_member's_sign": {"agree": 2, "disagree": 0}, "on_each_pair's_order": {"agree": 1, "disagree": 0}}, "HSE06 against r²SCAN": {"on_each_member's_sign": {"agree": 2, "disagree": 0}, "on_each_pair's_order": {"agree": 1, "disagree": 0}, "mean_difference": 4.7, "mean_absolute_difference_as_percent_of_the_mean_size": 9.1, "mean_absolute_difference_in_changes_between_members_as_percent_of_their_mean_size": 20.6}, "PBEsol against r²SCAN": {"on_each_member's_sign": {"agree": 2, "disagree": 0}, "on_each_pair's_order": {"agree": 1, "disagree": 0}, "mean_difference": 7.35, "mean_absolute_difference_as_percent_of_the_mean_size": 14.3, "mean_absolute_difference_in_changes_between_members_as_percent_of_their_mean_size": 19.6}}}]}